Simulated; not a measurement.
{"material": "Cu₃Au(111) on Si-ended CoSi(111) (FeSi structure)", "family": "metal films on silicides and a germanide", "design": {"metal": "Cu3Au(111)", "substrate": "CoSi(111):Si"}, "interface": "Cu₃Au(111) on Si-ended CoSi(111) (FeSi structure)", "metal_structure": "L1₂", "model": "A clean film on a clean face, at 0 K. It is strained to a common cell with at least six of its atoms to a layer, and never to a smaller one or a multiple of that, even where the two lattices match, so it usually meets the face at many different sites. The work of adhesion is the work to part them, or twice the metal's surface energy if that is less. The contact angle follows from it by the Young–Dupré equation.", "method": "r²SCAN+rVV10 with PAW at 450 eV, in the DFT code. The learned potential PET-MAD searched for the face's reconstruction and the film's placing, and DFT relaxed the lowest that it found, with the ceramic's lower half held and the film's outer layers rigid. There is no dipole correction. Each material's crystal and surface energy, and an insulator's band edges, were calculated once beforehand, and aren't among this design's timed runs.", "check_against_measurements": {"summary": "No measurement of wetting was found for these crystals, so the values are unchecked. On insulating oxides and halides, the same method's changes were 0.73 J/m² off, against 0.84 for predicting none.", "properties": {}}, "warnings": ["This face's ending names its highest atoms, or an ionic crystal's highest cation, which needn't make up its whole outer plane.", "The film is perfectly ordered, and none of its elements is let gather at a face. Its contact angle is only formal."], "caution": "Some of these results are doubtful; see the notes after them.", "work_of_adhesion_J_per_m2": 2.94, "work_to_part_J_per_m2": 2.94, "work_to_part_before_sides_relax_J_per_m2": 3.65, "work_to_part_by_PET_MAD_J_per_m2": 2.49, "given_back_as_sides_relax_J_per_m2": {"film": 0.6, "ceramic": 0.12}, "contact_angle_degrees": 36, "metal_surface_energy_J_per_m2": 1.63, "ceramic_surface_energy_mean_of_both_faces_J_per_m2": 2.83, "first_layer_above_highest_ceramic_atom_angstrom": 1.26, "first_layer_to_nearest_ceramic_atom": {"Au–Co": {"least_angstrom": 2.71, "mean_angstrom": 2.73, "film_atoms": 4, "film_atoms_near_the_least": 4, "near_means_within_angstrom": 0.35}, "Au–Si": {"least_angstrom": 2.49, "mean_angstrom": 2.84, "film_atoms": 4, "film_atoms_near_the_least": 3, "near_means_within_angstrom": 0.35}, "Cu–Co": {"least_angstrom": 2.37, "mean_angstrom": 2.52, "film_atoms": 12, "film_atoms_near_the_least": 12, "near_means_within_angstrom": 0.35}, "Cu–Si": {"least_angstrom": 2.28, "mean_angstrom": 2.51, "film_atoms": 12, "film_atoms_near_the_least": 8, "near_means_within_angstrom": 0.35}}, "in_the_top_angstrom_of_a_cell_of_the_bare_face": "1 Si and 3 Co", "area_angstrom2": 99.5, "film_principal_strains": [0.0198, 0.0198], "angle_as_laid_between_film_shortest_in_plane_bond_and_face_shortest_repeat_degrees": 30.0, "k_mesh": [3, 3, 1], "crystals": ["CoSi is indexed in P213, with a = 4.376 Å, as DFT relaxed it. It started from the Crystallography Open Database's entry 1010036, which PET-MAD relaxed first.", "Cu₃Au is indexed in Pm-3m, with a = 3.716 Å, as DFT relaxed it. It started from the Crystallography Open Database's entry 9013496, which PET-MAD relaxed first."], "structure_relaxed_by_PET_MAD": {"cell_angstrom": [[-9.282, 5.359, 0.0], [-9.282, -5.359, 0.0], [0.0, 0.0, 28.478]], "elements": ["Co", "Co", "Co", "Si", "Si", "Si", "Si", "Si", "Si", "Si", "Si", "Si", "Co", "Co", "Co", "Co", "Co", "Co", "Co", "Co", "Co", "Si", "Si", "Si", "Co", "Co", "Co", "Si", "Si", "Si", "Si", "Si", "Si", "Si", "Si", "Si", "Co", "Co", "Co", "Co", "Co", "Co", "Co", "Co", "Co", "Si", "Si", "Si", "Co", "Co", "Co", "Si", "Si", "Si", "Si", "Si", "Si", "Si", "Si", "Si", "Co", "Co", "Co", "Co", "Co", "Co", "Co", "Co", "Co", "Si", "Si", "Si", "Co", "Co", "Co", "Si", "Si", "Si", "Si", "Si", "Si", "Si", "Si", "Si", "Co", "Co", "Co", "Co", "Co", "Co", "Co", "Co", "Co", "Si", "Si", "Si", "Cu", "Cu", "Cu", "Cu", "Cu", "Cu", "Cu", "Cu", "Cu", "Cu", "Cu", "Cu", "Au", "Au", "Au", "Au", "Cu", "Cu", "Cu", "Cu", "Cu", "Cu", "Cu", "Cu", "Cu", "Cu", "Cu", "Cu", "Au", "Au", "Au", "Au", "Cu", "Cu", "Cu", "Cu", "Cu", "Cu", "Cu", "Cu", "Cu", "Cu", "Cu", "Cu", "Au", "Au", "Au", "Au", "Cu", "Cu", "Cu", "Cu", "Cu", "Cu", "Cu", "Cu", "Cu", "Cu", "Cu", "Cu", "Au", "Au", "Au", "Au"], "positions_angstrom": [[-6.189, 3.572, 5.5], [-9.283, -1.788, 5.5], [-12.378, 3.572, 5.5], [-8.672, 0.265, 5.999], [-2.484, 0.265, 5.999], [-14.86, 0.265, 5.999], [-8.272, 3.075, 5.998], [-11.366, -2.284, 5.998], [-5.178, -2.284, 5.998], [-10.906, 2.016, 5.998], [-4.717, 2.016, 5.998], [-7.812, -3.343, 5.998], [-6.884, 1.392, 6.777], [-9.978, -3.967, 6.777], [-13.072, 1.392, 6.777], [-13.237, -1.299, 6.777], [-7.048, -1.299, 6.777], [-10.142, 4.06, 6.777], [-17.011, -0.096, 6.778], [-10.823, -0.096, 6.778], [-4.635, -0.096, 6.778], [-6.189, 3.572, 7.635], [-9.283, -1.787, 7.635], [-12.377, 3.572, 7.635], [-9.283, 1.786, 7.872], [-3.095, 1.786, 7.872], [-15.471, 1.786, 7.872], [-8.702, 3.917, 8.521], [-11.796, -1.442, 8.521], [-5.608, -1.442, 8.521], [-11.419, 1.223, 8.521], [-5.231, 1.223, 8.521], [-8.325, -4.136, 8.521], [-7.727, 0.217, 8.521], [-1.539, 0.217, 8.521], [-13.915, 0.217, 8.521], [-16.118, -0.372, 9.318], [-9.93, -0.372, 9.318], [-3.742, -0.372, 9.318], [-7.09, 2.304, 9.318], [-10.184, -3.055, 9.318], [-13.278, 2.304, 9.318], [-13.921, -1.934, 9.318], [-7.733, -1.934, 9.318], [-10.827, 3.426, 9.318], [-9.282, 1.786, 10.128], [-3.094, 1.786, 10.128], [-6.188, -3.573, 10.128], [-12.376, 0.0, 10.363], [-6.188, 0.0, 10.363], [0.0, 0.0, 10.363], [-5.61, 2.114, 11.079], [-8.706, -3.249, 11.076], [-11.795, 2.11, 11.08], [-14.494, -0.554, 11.085], [-8.307, -0.557, 11.079], [-2.115, -0.557, 11.075], [-7.742, 3.805, 11.079], [-10.84, -1.558, 11.083], [-4.649, -1.558, 11.076], [-9.943, 3.19, 11.85], [-13.039, -2.177, 11.831], [-6.855, -2.179, 11.825], [-10.162, 0.515, 11.826], [-3.973, 0.513, 11.821], [-16.355, 0.51, 11.852], [-7.74, 1.663, 11.827], [-10.828, -3.701, 11.847], [-13.929, 1.658, 11.825], [-12.376, -0.001, 12.648], [-6.189, 0.0, 12.668], [-9.277, -5.359, 12.684], [-15.468, -1.783, 12.867], [-9.286, -1.786, 12.863], [-3.091, -1.79, 12.852], [-8.694, 0.324, 13.638], [-2.492, 0.33, 13.596], [-14.892, 0.305, 13.702], [-8.318, 3.033, 13.623], [-11.378, -2.329, 13.701], [-5.217, -2.335, 13.638], [-10.853, 2.029, 13.693], [-4.652, 2.007, 13.652], [-7.752, -3.366, 13.618], [-6.858, 1.439, 14.296], [-9.927, -3.902, 14.343], [-13.061, 1.42, 14.275], [-13.258, -1.299, 14.284], [-7.11, -1.304, 14.283], [-10.219, 4.077, 14.345], [-16.978, -0.167, 14.353], [-10.803, -0.111, 14.277], [-4.6, -0.152, 14.282], [-15.406, -1.854, 15.191], [-9.261, -1.695, 15.197], [-3.166, -1.803, 15.167], [-16.959, 2.01, 16.009], [-20.088, -1.918, 16.812], [-20.831, 4.302, 16.389], [-25.221, 1.427, 16.701], [-16.061, -0.308, 16.79], [-21.042, -3.992, 16.349], [-21.061, 0.382, 15.958], [-25.644, -1.015, 16.673], [-13.784, -0.055, 16.35], [-17.675, -2.306, 16.01], [-19.682, 2.33, 16.747], [-23.344, -0.161, 16.691], [-18.552, 0.074, 16.623], [-23.661, -2.802, 16.466], [-22.742, 2.434, 16.487], [-27.768, 0.54, 16.464], [-19.277, 1.345, 18.855], [-23.981, -1.347, 18.752], [-14.582, -1.326, 18.618], [-19.371, -3.794, 18.629], [-19.217, -1.176, 18.866], [-14.747, 1.286, 18.633], [-23.842, 1.438, 18.752], [-19.283, 4.179, 18.581], [-17.085, 0.138, 18.859], [-21.736, -2.619, 18.622], [-21.493, 2.771, 18.675], [-26.333, 0.17, 18.745], [-21.587, 0.041, 18.632], [-17.03, 2.773, 18.646], [-16.952, -2.531, 18.648], [-12.34, 0.097, 18.682], [-17.751, -1.246, 20.833], [-22.392, -3.925, 20.833], [-22.392, 1.434, 20.833], [-27.033, -1.246, 20.833], [-17.751, 1.434, 20.833], [-22.392, -1.246, 20.833], [-22.392, 4.114, 20.833], [-27.033, 1.434, 20.833], [-20.072, 0.094, 20.833], [-24.713, -2.585, 20.833], [-24.713, 2.774, 20.833], [-29.354, 0.094, 20.833], [-15.43, 0.094, 20.833], [-20.072, -2.585, 20.833], [-20.072, 2.774, 20.833], [-24.713, 0.094, 20.833], [-16.204, 1.434, 22.978], [-20.845, -1.246, 22.978], [-20.845, 4.114, 22.978], [-25.486, 1.434, 22.978], [-16.204, -1.246, 22.978], [-20.845, -3.925, 22.978], [-20.845, 1.434, 22.978], [-25.486, -1.246, 22.978], [-13.883, 0.094, 22.978], [-18.524, -2.585, 22.978], [-18.524, 2.774, 22.978], [-23.166, 0.094, 22.978], [-18.525, 0.094, 22.978], [-23.166, -2.585, 22.978], [-23.166, 2.774, 22.978], [-27.807, 0.094, 22.978]]}, "structure_relaxed_by_DFT": {"cell_angstrom": [[-9.282, 5.359, 0.0], [-9.282, -5.359, 0.0], [0.0, 0.0, 28.478]], "elements": ["Co", "Co", "Co", "Si", "Si", "Si", "Si", "Si", "Si", "Si", "Si", "Si", "Co", "Co", "Co", "Co", "Co", "Co", "Co", "Co", "Co", "Si", "Si", "Si", "Co", "Co", "Co", "Si", "Si", "Si", "Si", "Si", "Si", "Si", "Si", "Si", "Co", "Co", "Co", "Co", "Co", "Co", "Co", "Co", "Co", "Si", "Si", "Si", "Co", "Co", "Co", "Si", "Si", "Si", "Si", "Si", "Si", "Si", "Si", "Si", "Co", "Co", "Co", "Co", "Co", "Co", "Co", "Co", "Co", "Si", "Si", "Si", "Co", "Co", "Co", "Si", "Si", "Si", "Si", "Si", "Si", "Si", "Si", "Si", "Co", "Co", "Co", "Co", "Co", "Co", "Co", "Co", "Co", "Si", "Si", "Si", "Cu", "Cu", "Cu", "Cu", "Cu", "Cu", "Cu", "Cu", "Cu", "Cu", "Cu", "Cu", "Au", "Au", "Au", "Au", "Cu", "Cu", "Cu", "Cu", "Cu", "Cu", "Cu", "Cu", "Cu", "Cu", "Cu", "Cu", "Au", "Au", "Au", "Au", "Cu", "Cu", "Cu", "Cu", "Cu", "Cu", "Cu", "Cu", "Cu", "Cu", "Cu", "Cu", "Au", "Au", "Au", "Au", "Cu", "Cu", "Cu", "Cu", "Cu", "Cu", "Cu", "Cu", "Cu", "Cu", "Cu", "Cu", "Au", "Au", "Au", "Au"], "positions_angstrom": [[-6.189, 3.572, 5.5], [-9.283, -1.788, 5.5], [-12.378, 3.572, 5.5], [-8.672, 0.265, 5.999], [-2.484, 0.265, 5.999], [-14.86, 0.265, 5.999], [-8.272, 3.075, 5.998], [-11.366, -2.284, 5.998], [-5.178, -2.284, 5.998], [-10.906, 2.016, 5.998], [-4.717, 2.016, 5.998], [-7.812, -3.343, 5.998], [-6.884, 1.392, 6.777], [-9.978, -3.967, 6.777], [-13.072, 1.392, 6.777], [-13.237, -1.299, 6.777], [-7.048, -1.299, 6.777], [-10.142, 4.06, 6.777], [-17.011, -0.096, 6.778], [-10.823, -0.096, 6.778], [-4.635, -0.096, 6.778], [-6.189, 3.572, 7.635], [-9.283, -1.787, 7.635], [-12.377, 3.572, 7.635], [-9.283, 1.786, 7.872], [-3.095, 1.786, 7.872], [-15.471, 1.786, 7.872], [-8.702, 3.917, 8.521], [-11.796, -1.442, 8.521], [-5.608, -1.442, 8.521], [-11.419, 1.223, 8.521], [-5.231, 1.223, 8.521], [-8.325, -4.136, 8.521], [-7.727, 0.217, 8.521], [-1.539, 0.217, 8.521], [-13.915, 0.217, 8.521], [-16.118, -0.372, 9.318], [-9.93, -0.372, 9.318], [-3.742, -0.372, 9.318], [-7.09, 2.304, 9.318], [-10.184, -3.055, 9.318], [-13.278, 2.304, 9.318], [-13.921, -1.934, 9.318], [-7.733, -1.934, 9.318], [-10.827, 3.426, 9.318], [-9.282, 1.786, 10.128], [-3.094, 1.786, 10.128], [-6.188, -3.573, 10.128], [-12.376, 0.0, 10.363], [-6.188, 0.0, 10.363], [0.0, 0.0, 10.363], [-5.605, 2.107, 11.073], [-8.702, -3.254, 11.072], [-11.788, 2.106, 11.076], [-14.494, -0.546, 11.08], [-8.305, -0.549, 11.071], [-2.113, -0.55, 11.068], [-7.748, 3.804, 11.073], [-10.846, -1.561, 11.079], [-4.656, -1.56, 11.068], [-9.938, 3.197, 11.856], [-13.037, -2.17, 11.832], [-6.851, -2.173, 11.829], [-10.166, 0.512, 11.826], [-3.98, 0.512, 11.827], [-16.36, 0.51, 11.86], [-7.737, 1.658, 11.832], [-10.826, -3.706, 11.854], [-13.924, 1.655, 11.826], [-12.377, 0.001, 12.639], [-6.19, -0.002, 12.652], [-9.278, -5.358, 12.675], [-15.464, -1.788, 12.86], [-9.286, -1.782, 12.858], [-3.095, -1.791, 12.846], [-8.692, 0.316, 13.626], [-2.486, 0.316, 13.586], [-14.89, 0.283, 13.698], [-8.309, 3.046, 13.608], [-11.364, -2.316, 13.69], [-5.212, -2.33, 13.622], [-10.871, 2.04, 13.685], [-4.658, 2.008, 13.638], [-7.767, -3.365, 13.607], [-6.872, 1.423, 14.292], [-9.931, -3.904, 14.344], [-13.078, 1.418, 14.266], [-13.246, -1.311, 14.276], [-7.088, -1.314, 14.281], [-10.211, 4.078, 14.35], [-16.982, -0.164, 14.359], [-10.799, -0.092, 14.265], [-4.606, -0.133, 14.282], [-15.428, -1.87, 15.172], [-9.241, -1.713, 15.183], [-3.162, -1.778, 15.151], [-16.909, 1.976, 15.996], [-20.143, -1.876, 16.796], [-20.849, 4.294, 16.34], [-25.257, 1.412, 16.669], [-16.068, -0.378, 16.774], [-21.017, -3.99, 16.299], [-21.07, 0.446, 15.944], [-25.622, -1.03, 16.638], [-13.795, -0.032, 16.304], [-17.732, -2.342, 15.991], [-19.641, 2.353, 16.727], [-23.351, -0.121, 16.659], [-18.552, 0.07, 16.573], [-23.625, -2.77, 16.425], [-22.795, 2.471, 16.46], [-27.77, 0.487, 16.426], [-19.275, 1.338, 18.784], [-23.978, -1.354, 18.691], [-14.559, -1.35, 18.574], [-19.38, -3.779, 18.556], [-19.215, -1.176, 18.801], [-14.759, 1.27, 18.556], [-23.845, 1.441, 18.698], [-19.282, 4.202, 18.543], [-17.087, 0.14, 18.788], [-21.77, -2.634, 18.579], [-21.479, 2.763, 18.607], [-26.347, 0.167, 18.688], [-21.593, 0.038, 18.565], [-17.029, 2.774, 18.58], [-16.954, -2.534, 18.586], [-12.343, 0.095, 18.604], [-17.752, -1.249, 20.739], [-22.393, -3.929, 20.739], [-22.393, 1.43, 20.739], [-27.034, -1.249, 20.739], [-17.752, 1.43, 20.739], [-22.393, -1.249, 20.739], [-22.393, 4.11, 20.739], [-27.034, 1.43, 20.739], [-20.073, 0.09, 20.739], [-24.714, -2.589, 20.739], [-24.714, 2.77, 20.739], [-29.355, 0.09, 20.739], [-15.432, 0.09, 20.739], [-20.073, -2.589, 20.739], [-20.073, 2.77, 20.739], [-24.714, 0.09, 20.739], [-16.205, 1.43, 22.884], [-20.846, -1.249, 22.884], [-20.846, 4.11, 22.884], [-25.488, 1.43, 22.884], [-16.205, -1.249, 22.884], [-20.846, -3.929, 22.884], [-20.846, 1.43, 22.884], [-25.488, -1.249, 22.884], [-13.885, 0.09, 22.884], [-18.526, -2.589, 22.884], [-18.526, 2.77, 22.884], [-23.167, 0.09, 22.884], [-18.526, 0.09, 22.884], [-23.167, -2.589, 22.884], [-23.167, 2.77, 22.884], [-27.808, 0.09, 22.884]]}, "notes_on_the_results": {"warnings": ["The first layer's atoms have moved sideways against one another by 0.6 Å in rms, so that layer has turned or rearranged under the rest of the film, and the results are for that structure. In PET-MAD this placing takes 2.49 J/m² to part, against a median of 2.48 for all 16."]}, "run_times": ["search of a film's placings with PET-MAD (160 atoms): 120 s on 16 vCPUs (Intel Xeon).", "r²SCAN+rVV10 relaxation of a slab, 5 runs (64 to 160 atoms): 81 to 1,153 s each on 16 vCPUs (AMD EPYC, Intel Xeon)."]}